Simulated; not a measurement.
{"formula": "K2S", "space_group": "Fm-3m", "property": "relaxed structure and ground state", "method": {"name": "PBE0", "program": "dft", "in_general": "The crystal is relaxed with density functional theory in a plane-wave PAW code, using PBE0, a hybrid functional with a quarter of exact exchange, with spin. DFT starts from a learned potential's guess (PET-MAD or PET-OMat) where that lies near the starting structure, and from the starting structure too where the guess goes far. A few collinear magnetic orders are tried wherever a moment survives, and the relaxation keeps the starting symmetry unless such an order lowers it. All this is at 0 K, for perfectly ordered crystals, without zero-point energy, spin–orbit coupling, a Hubbard U or long-range dispersion forces. Here r²SCAN relaxes each crystal first and searches its magnetic orders. PBE0 then relaxes it again on a coarser k-mesh, and its energy is corrected to the usual mesh by the change that r²SCAN shows between the two. In HSE06, where we tested it, that leaves an error of about 2 meV per atom in an insulator, and up to 20 in a metal. Where both functionals give a crystal no moments and a gap of over 0.15 eV, and r²SCAN shows that the coarser mesh displaces its structure, that is corrected in the same way."}, "values": {"volume_Å3_per_atom": 33.85, "density_g_per_cm3": 1.8, "formation_energy_eV_per_atom": -1.166, "band_gap_eV": 4.0, "least_direct_gap_eV": 4.19, "magnetic_order": "none"}, "structure": {"cell": {"a": 7.406}, "sites": [["K", "8c", 0.25, 0.25, 0.25], ["S", "4a", 0, 0, 0]], "relaxed_in": "PBE0", "starting_structure": "a measured one from the Crystallography Open Database", "before_relaxation": {"space_group": "Fm-3m", "cell": {"a": 7.391}, "sites": [["K", "8c", 0.25, 0.25, 0.25], ["S", "4a", 0, 0, 0]]}}, "measured": ["Measured at an unlisted temperature: a = 7.391 Å (Zintl et al., Zeitschrift für Elektrochemie und angewandte physikalische Chemie 40, 588, 1934; COD 1011375). Cells that old were often given in kX units, and so may be 0.2% too short. The relaxed volume is 0.6% larger."], "notes_on_the_results": {"notes": ["Relaxed K₂S: space group Fm-3m, 3 atoms in the primitive cell, 33.85 Å³ per atom, 1.80 g/cm³", "Neighbours: K has 4 S at 3.21 Å [KS₄ tetrahedron]. S has 8 K at 3.21 Å [SK₈ cube]. The shortest K–K distance is 3.70 Å.", "Formation energy: −1.166 eV per atom, from bcc K (space group Im-3m) and orthorhombic S₈ (space group Fddd).", "Magnetism: no moments.", "r²SCAN had relaxed the crystal to 33.85 Å³ per atom.", "Band gap (PBE0): 4.00 eV, indirect, from X to Γ. The least direct gap is 4.19 eV, at Γ. On this structure r²SCAN's gap is 2.75 eV, and its least direct gap is 2.95 eV."]}, "run_times": {"this_calculation": ["r²SCAN single point, 3 runs (3 atoms): from 1 s (7×7×7 k-mesh) to 3 s (5×5×5 k-mesh, spin-polarised) on 4 vCPUs (AMD EPYC), summing to 5 s.", "r²SCAN relaxation (3 atoms, 5×5×5 k-mesh, 4 steps): 3 s on 4 vCPUs (AMD EPYC).", "PBE0 relaxation (3 atoms, 4×4×4 k-mesh, 2 steps): 11 s on 16 vCPUs (AMD EPYC).", "r²SCAN single point with band energies, 2 runs (3 atoms, 5×5×5 k-mesh): 1 s (bands at 30 k-points) and 1 s (bands at 5 k-points) on 4 vCPUs (AMD EPYC).", "PBE0 single point with band energies (3 atoms, 5×5×5 k-mesh, bands at 1 k-point): 6 s on 16 vCPUs (AMD EPYC).", "Together these used 5.2 vCPU-minutes."]}}